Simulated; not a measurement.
{"formula": "NaAgAl2Te4", "space_group": "I-4", "property": "effective masses", "method": {"name": "r²SCAN+rVV10 without spin–orbit coupling or phonons, as the bare bands' conductivity masses, averaged over each edge's carriers at 300 K", "program": "The DFT code and BoltzTraP2 26.3.1", "known_error": "In our tests against HSE06 with spin–orbit coupling, r²SCAN's mean masses were 8% off for the electrons of 12 semiconductors and 13% off for the holes of nine, which were mostly too light."}, "notes": ["A carrier's mass is the harmonic mean over directions.", "The distance to the next band is the least at one k-point, among the states within 0.1 eV of the edge.", "Spin–orbit coupling on its heavy atoms can change the masses markedly.", "The remaining notes are on the crystal's structure and ground state.", "r²SCAN+rVV10 puts Cu's and Ag's filled d levels too high, so such a compound's gap is typically 0.6 to 1.1 eV too narrow, and can close.", "With spin–orbit coupling a gap in r²SCAN+rVV10 is usually too narrow, so it needn't be nearer the real one than the gap without."], "values": {"electron_mass_mₑ": 0.19, "electron_masses_by_direction_mₑ": {"in the ab plane": 0.18, "along c": 0.22}, "electron_density_of_states_mass_mₑ": 0.19, "effective_density_of_conduction_states_at_300_K_per_cm3": 2e+18, "conduction_bottom_at": "Γ", "distance_to_the_next_conduction_band_eV": 0.41, "hole_mass_mₑ": 0.98, "hole_masses_by_direction_mₑ": {"in the ab plane": 1.2, "along c": 0.73}, "hole_density_of_states_mass_mₑ": 1.1, "effective_density_of_valence_states_at_300_K_per_cm3": 2.7e+19, "valence_top_at": "Γ", "distance_to_the_next_valence_band_eV": 0.21}, "structure": {"cell": {"a": 6.638, "c": 11.567}, "sites": [["Na", "2a", 0, 0, 0], ["Ag", "2c", 0, 0.5, 0.25], ["Al", "2b", 0, 0, 0.5], ["Al", "2d", 0, 0.5, 0.75], ["Te", "8g", 0.2143, 0.2401, 0.63]], "relaxed_in": "r²SCAN+rVV10", "starting_structure": "a calculated one from the Open Quantum Materials Database"}, "ground_state": {"method": "r²SCAN+rVV10", "program": "dft", "energy_above_hull_meV_per_atom": 31, "magnetic_order": "none"}, "run_times": {"this_property": ["r²SCAN+rVV10 single point with band energies (8 atoms, 32 k-points, bands at 34 k-points): 21 s on 4 vCPUs (Intel Xeon).", "r²SCAN+rVV10 single point with band energies, 5 runs (8 atoms, 32 k-points): from 8 s to 28 s (both of those: bands at 320 k-points) on 16 vCPUs, summing to 89 s.", "BoltzTraP2, band interpolation and Boltzmann transport (8 atoms, 5 bands, 691 irreducible k-points): 17 s on 4 vCPUs (AMD EPYC).", "Together these used 26 vCPU-minutes."]}}